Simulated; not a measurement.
{"formula": "Cu6ZnIn", "space_group": "P-6m2", "property": "electric field gradients and quadrupole couplings", "method": {"name": "r²SCAN", "program": "dft", "known_error": "In our tests on 74 crystals, 83 quadrupole couplings of various elements lay typically 10% from the measured ones, and within 25% four times in five, though small ones can be far off."}, "notes": ["The gradients are for atoms at rest. Vzz is the tensor's principal value of largest size. A coupling is the size of eQVzz/h, for the isotope's tabulated quadrupole moment Q (Stone, IAEA, INDC(NDS)-0833, 2021). A site's number counts its element's sites in the structure's order.", "Spin–orbit coupling is left out, which can move the gradients at and beside In. In our tests it moved some heavy elements' by next to nothing, and Bi's in Bi₂Se₃ by over half."], "caution": "Some of these results are doubtful; see the notes after them.", "values": {"sites": {"Cu1": {"Vzz_1e21_V_per_m2": 0.71, "asymmetry": 0.28, "Vzz_axis": "at right angles to c (towards a neighbouring Zn)", "isotope": "63Cu", "quadrupole_coupling_size_MHz": 3.8, "highest_NQR_line_MHz": 1.92}, "Cu2": {"Vzz_1e21_V_per_m2": 1.17, "asymmetry": 0.53, "Vzz_axis": "at right angles to c (towards a neighbouring In)", "isotope": "63Cu", "quadrupole_coupling_size_MHz": 6.22, "highest_NQR_line_MHz": 3.25}, "Zn": {"Vzz_1e21_V_per_m2": -0.55, "asymmetry": 0.0, "isotope": "67Zn", "quadrupole_coupling_size_MHz": 1.62, "highest_NQR_line_MHz": 0.487}, "In": {"Vzz_1e21_V_per_m2": 1.16, "asymmetry": 0.0, "isotope": "115In", "quadrupole_coupling_size_MHz": 21.6, "highest_NQR_line_MHz": 3.61}}}, "structure": {"cell": {"a": 5.274, "c": 4.276}, "sites": [["Cu", "3j", 0.5082, 0.4918, 0], ["Cu", "3k", 0.832, 0.168, 0.5], ["Zn", "1a", 0, 0, 0], ["In", "1d", "1/3", "2/3", 0.5]], "relaxed_in": "r²SCAN", "starting_structure": "a calculated one from the Open Quantum Materials Database"}, "ground_state": {"method": "r²SCAN", "program": "dft", "energy_above_hull_meV_per_atom": 35, "magnetic_order": "none"}, "notes_on_the_results": {"notes": ["By Löwdin's projections, Cu1's d orbitals hold 9.80 electrons, and dxy + dx²−y² − (dxz + dyz)/2 − dz² is −0.01, with z along the axis of Vzz; Cu2's d orbitals hold 9.79 electrons, and dxy + dx²−y² − (dxz + dyz)/2 − dz² is +0.03, with z along the axis of Vzz. These counts move charge from anions to cations, so they compare only between sites with like neighbours, and to about 0.03 electron. A positive imbalance makes Vzz more positive, but uneven p orbitals, which aren't counted, often outweigh it.", "At Zn and In, a coarser mesh of k-points may change the gradient by up to a quarter, or by 0.04 × 10²¹ V/m² where it is small.", "The remaining notes are on the crystal's structure and ground state.", "Another structure of this formula, one from Alexandria in space group Pmm2, lies 7 meV per atom below the crystal."]}, "run_times": {"this_property": ["r²SCAN single point with electric field gradients (8 atoms, 4,864 k-points): 16 s on 16 vCPUs (AMD EPYC).", "r²SCAN single point with electric field gradients (8 atoms, 2,160 k-points): 92 s on 4 vCPUs (Intel Xeon).", "r²SCAN single point (8 atoms, 1,200 k-points): 81 s on 4 vCPUs (Intel Xeon).", "Together these used 16 vCPU-minutes."]}}